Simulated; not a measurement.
{"formula": "MgTeO4", "space_group": "P2_1/c", "property": "lattice thermal conductivity", "of": {"temperature_K": 300}, "method": {"name": "the phonons' Boltzmann equation with three-phonon, four-phonon and isotope scattering, and wave-like tunnelling between branches, on forces from r²SCAN", "program": "The DFT code, phono3py 4.13 and FourPhonon 1.3, with our own scripts for the force constants", "known_error": "In our test of r²SCAN near 300 K on 44 crystals that are bonded in three dimensions, it lay typically 13% above single crystals' measured values and 50% above polycrystals', and one in ten was off by a factor of 2."}, "notes": ["The conductivity is a mean over directions, for the perfect lattice as it is at 0 K, whether or not that survives to this temperature.", "The force constants were fitted to the forces in 118 randomly displaced supercells, with Born charges found by perturbation theory with r²SCAN.", "The strongest bonds set the cubic forces' share, which says little of a loosely held atom.", "The carriers' medians are weighted by the heat that each mode carries, and that of the free path needn't be the product of the other two. These medians follow whichever modes still carry the heat, so more scattering can raise them.", "Branches are counted from the lowest at each wavevector.", "The phonons' mesh has 729 wavevectors, and a listed mode's share of the heat is that of all its equivalent wavevectors together. The modes nearest Γ also stand for the longer waves that the mesh misses, so their shares, and those of the lowest frequencies, depend on the mesh.", "Tunnelling between branches is in the conductivity, and is left out of the shares of the heat and of the medians.", "The grains' walls are taken to scatter every phonon. The values by axis within one grain include tunnelling.", "The crystal is taken as perfectly ordered, and any mixing of its elements on one kind of site, as in a solid solution, would usually lower the conductivity, and greatly if their masses differ widely.", "An element's sites are numbered in the order in which the structure lists them.", "Wavevectors q are in the reciprocal axes of the conventional cell.", "The values leave out spin–orbit coupling.", "The remaining notes are on the crystal's structure and ground state.", "The gap in r²SCAN is typically 20 to 30% too narrow, by our tests."], "structure": {"cell": {"a": 5.581, "b": 4.675, "c": 5.561, "beta": 112.76}, "sites": [["Mg", "2a", 0, 0, 0], ["Te", "2d", 0.5, 0, 0.5], ["O", "4e", 0.1787, 0.1785, 0.3665], ["O", "4e", 0.3539, 0.7196, 0.6717]], "relaxed_in": "r²SCAN", "starting_structure": "a calculated one from the Alexandria database"}, "values": {"conductivity_W_per_m_K": 19, "conductivity_by_axis_W_per_m_K": {"a": 14, "b": 18, "c": 25}, "principal_conductivities_W_per_m_K": [13, 18, 26], "isotopically_pure_conductivity_W_per_m_K": 19, "conductivity_in_100_nm_grains_W_per_m_K": 11, "conductivity_by_axis_within_one_100_nm_grain_W_per_m_K": {"a": 8.0, "b": 11, "c": 15}, "frequency_below_which_heat_is_carried_in_100_nm_grains_cm-1": {"50%": 122, "90%": 277}, "percent_of_heat_by_the_lowest_three_branches_in_100_nm_grains": 68, "lattice_thermal_diffusivity_mm2_per_s": 7.1, "isochoric_heat_capacity_MJ_per_m3_K": 2.66, "heat_carriers": {"median_free_path_nm": 52, "median_speed_km_per_s": 4.0, "median_lifetime_ps": 12, "percent_of_heat_capacity_that_carries_half_the_heat": 1.6}, "frequency_below_which_heat_is_carried_cm-1": {"50%": 100, "90%": 215}, "percent_of_heat_by_frequency_cm-1": {"0 to 50": 15, "50 to 100": 35, "100 to 150": 28, "150 to 200": 10, "200 to 250": 4, "250 to 300": 2, "300 to 350": 2, "over 350": 4}, "percent_of_heat_by_branch": {"1": 34, "2": 23, "3": 22, "4": 5, "5": 3, "6": 2, "7 to 36": 11}, "modes_that_carry_the_most_heat": [{"branch": 3, "at": "q = (0, 0, 1/9)", "equivalent_wavevectors": 2, "frequency_cm-1": 56, "speed_km_per_s": 7.7, "lifetime_ps": 60, "percent_of_heat": 2.7}, {"branch": 1, "at": "q = (1/9, 1/9, 0)", "equivalent_wavevectors": 4, "frequency_cm-1": 42, "speed_km_per_s": 4.4, "lifetime_ps": 80, "percent_of_heat": 2.3}, {"branch": 3, "at": "q = (1/9, 0, 0)", "equivalent_wavevectors": 2, "frequency_cm-1": 53, "speed_km_per_s": 7.3, "lifetime_ps": 51, "percent_of_heat": 2.0}, {"branch": 3, "at": "q = (0, 1/9, 1/9)", "equivalent_wavevectors": 4, "frequency_cm-1": 84, "speed_km_per_s": 7.7, "lifetime_ps": 21, "percent_of_heat": 1.8}, {"branch": 1, "at": "q = (1/9, 1/9, −1/9)", "equivalent_wavevectors": 4, "frequency_cm-1": 33, "speed_km_per_s": 2.9, "lifetime_ps": 140, "percent_of_heat": 1.7}, {"branch": 2, "at": "q = (0, 0, 1/9)", "equivalent_wavevectors": 2, "frequency_cm-1": 38, "speed_km_per_s": 5.3, "lifetime_ps": 68, "percent_of_heat": 1.5}, {"branch": 1, "at": "q = (0, 0, 1/9)", "equivalent_wavevectors": 2, "frequency_cm-1": 31, "speed_km_per_s": 4.3, "lifetime_ps": 94, "percent_of_heat": 1.4}, {"branch": 1, "at": "q = (1/9, 0, −1/9)", "equivalent_wavevectors": 2, "frequency_cm-1": 34, "speed_km_per_s": 4.4, "lifetime_ps": 87, "percent_of_heat": 1.3}], "heat_capacity_weighted_anharmonic_linewidth_percent_of_frequency": 0.93, "cubic_forces_at_classical_thermal_displacements_percent_of_harmonic": 13, "four_phonon_percent_of_heat_carrying_phonons_scattering": 3, "tunnelling_percent_of_conductivity": 1}, "ground_state": {"method": "r²SCAN", "program": "dft", "energy_above_hull_meV_per_atom": 0, "magnetic_order": "none"}, "notes_on_the_results": {"notes": ["The direction of the lowest principal value lies 10° from a.", "The conductivity would be 3% higher without four-phonon scattering, and 1% higher in the relaxation-time approximation.", "Our own correction for the longest sound waves, which phono3py's mesh samples poorly, gives 11% of the conductivity.", "By the fitted force constants, the lowest optical mode at Γ is 122 cm⁻¹, with 100% of its kinetic energy on O (73% on O2 and 27% on O1); and the lowest mode of the waves that double the cell, at q = (1/2, 0, 0), is 85 cm⁻¹, moving the atoms mostly along c, with 80% of its kinetic energy on Te and 20% on O (14% on O2). A mode can be low because its atoms are heavy, so these shares needn't show which atom is held most loosely.", "A separate calculation of its harmonic spectrum, by frozen waves, found no imaginary mode at its own wavevectors."]}, "run_times": {"this_property": ["Drawing of randomly displaced supercells: 2 s on 4 vCPUs (AMD EPYC).", "r²SCAN single point, 48 runs: from 5 s to 20 s (both of those: 60 atoms, 2×2×2 k-mesh) on 16 vCPUs, summing to 7.3 min.", "r²SCAN single point, 74 runs: from 8 s (36 atoms, 6 k-points) to 19 s (60 atoms, 6 k-points) on 4 vCPUs (AMD EPYC), summing to 18 min.", "r²SCAN DFPT permittivity and Born charges with their ground state (12 atoms, 96 k-points, further k-points of its own for the field's response): 31 s on 16 vCPUs (AMD EPYC).", "phono3py and FourPhonon, phonon Boltzmann transport with three-phonon scattering and randomly sampled four-phonon processes, after a fit of force constants to given forces (12 atoms, 729 three-phonon q-points): 5.9 min on 16 vCPUs (Intel Xeon).", "Together these used 4.9 vCPU-hours."]}}